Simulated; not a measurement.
{"title": "Dissociative adsorption, on bare Ti(0001): CoCp(CO)₂ dissociates at its bond to CO", "sort": "dissociative adsorption", "process": "Steps of this sort occur in chemical vapour and atomic layer deposition. These molecules and this surface are one of many combinations that were calculated for comparison, and need not be a working process.", "equation": "CoCp(CO)₂ → Co(C₅H₅)(CO)* + CO*", "notation": "A star marks what is bound to the surface. Cp is cyclopentadienyl and CO is carbonyl.", "surface": "bare Ti(0001)", "molecules": ["CoCp(CO)₂, dicarbonyl(cyclopentadienyl)cobalt"], "series": [{"series": "on several surfaces: CoCp(CO)₂ dissociates at its bond to CO", "what_changes": "the surface", "here": "bare Ti(0001)"}], "method": {"slab": "The slab was cut from the bulk crystal, with 4 atomic layers. The lowest 2 are held at the bulk's places. The cell has r²SCAN+rVV10's own lattice constants. For this record DFT relaxed all but the 32 held atoms of the slab's 64 (Ti₆₄), in a periodic cell of 11.71 by 11.71 Å at 120° (1.19 nm²) that is 25 Å high.", "dft": "Plane-wave PAW DFT in our DFT code, with a cutoff of 540 eV (around which the plane waves fade out), a 3×3 mesh of k-points centred on Γ, Gaussian smearing of 0.2 eV and a dipole correction. Each gas is one molecule in a box, at the same cutoff. Structures were converged on r²SCAN+rVV10's own forces, to 0.03 eV/Å unless a doubt says otherwise, by our optimiser, in which a learned potential only chooses the next point. Each energy is then a single point with a search for lower electronic states, magnetic ones included. That search keeps the metal's magnetic order.", "search": "Paths were searched with the potential PET-MAD (PET-MAD-S 1.6, learned from r²SCAN without spin), with D3(BJ) added. From 4 choices of reacting atoms it relaxed 224 poses with the bonds half made, tried to climb from 32 of them to saddles, and drove the bonds from 20 other starts, and found 19 paths, repeats included. The choices were of these sorts: over one Ti atom; with the molecule's Co brought to a Ti atom bonded to nine Ti, and its C to a Ti atom bonded to nine Ti. A second learned potential made 157 further searches for saddles and relaxed 200 poses of the adsorbed gas. 7 of the lowest paths were then tried in DFT. The record gives one that runs downhill from the gas if there is one, and otherwise the lowest, preferring those without side reactions. Each saddle has a negative curvature in DFT, and was followed down on both sides. A lower path, or another reaction altogether, may exist. Any barrier between the gas and the path's start wasn't searched for in DFT.", "zero_point_terms": "They are harmonic, from the vibrations of 17 atoms at and around the reacting bonds, with all the others held. Each is for r²SCAN+rVV10's own states, and needn't suit a method whose value is between others.", "warnings": "The optimiser's points go through the program's interface for dynamics, which can warn of a trajectory's energy whenever the search jumps to an unrelated structure. A real change of electronic state at a given structure shows against its single point, and is then listed as a doubt."}, "known_errors": ["This sort of step missed our check against measurements. Against 10 barriers from the gas to the dissociation of H₂, CH₄ and NH₃ on elemental metals, derived from experiments, r²SCAN+rVV10 was off by 0.34 eV on average (55% of their mean size), and too low in 9. Of 24 differences over 0.3 eV between those cases, r²SCAN+rVV10 had the right sign in 24, and was off by 0.26 eV (35%) on average. Most of the references are for a rigid face, where ours relaxes. That of H₂ on Ru is on the way in from the gas, where ours is a later saddle. No precursor was checked.", "In 97 random steps of this kind, searched with one potential, a second search with twice the tries found a path more than 0.1 eV lower, or one with no barrier, in 16, where barriers averaged 0.9 eV. Three slower ones hadn't ended, and neither search can find a mechanism that wasn't among its routes.", "On our structures, mostly of non-metals, VASP's single points repeated 133 of r²SCAN+rVV10's barriers to 0.008 eV on average (1% of their mean size), and 159 reaction energies to 0.012 eV (1%). A finer k-mesh moved such values by under 0.01 eV on average (under 1%), and by 0.17 eV at most.", "Energies are electronic ones, extrapolated to no smearing, with no zero-point, thermal or entropy terms and no spin–orbit coupling. They hold for this slab and coverage, and the slab's size wasn't varied for this case."], "doubts": ["Some of these results are doubtful; see the notes after them."], "reacting_bonds": {"site_and_mechanism": "with the molecule's Co brought to a Ti atom bonded to nine Ti, and its C to a Ti atom bonded to nine Ti", "bonds_to_break": ["Co65–C76"], "pairs_that_the_search_drew_together": ["Co65–Ti57", "C76–Ti58"]}, "outcome": "One saddle was found on the path.", "values": [{"quantity": "barrier", "definition": "The energy of the saddle less that of the adsorbed complex. The path itself starts 0.25 eV above the latter, and no barrier between those two was calculated.", "eV": {"r²SCAN+rVV10": 0.76, "rev-vdW-DF2": 0.72, "RPBE": 0.67}, "agreement": "The slab's 2 methods with dispersion span 0.04 eV, or 5% of r²SCAN+rVV10's value.", "zero_point_term_to_add_eV": {"r²SCAN+rVV10": -0.05}}, {"quantity": "saddle's energy from the gas", "definition": "The energy of the saddle less that of the reactants apart. It's negative where the saddle lies below the gas's level.", "eV": {"r²SCAN+rVV10": -6.59, "rev-vdW-DF2": -6.83, "RPBE": -4.31}, "zero_point_term_to_add_eV": {"r²SCAN+rVV10": -0.09}}, {"quantity": "reverse barrier", "definition": "The energy of the saddle less that of the path's end.", "eV": {"r²SCAN+rVV10": 0.1, "rev-vdW-DF2": 0.08, "RPBE": 0.03}, "agreement": "The slab's 2 methods with dispersion span 0.02 eV.", "zero_point_term_to_add_eV": {"r²SCAN+rVV10": -0.02}}, {"quantity": "adsorption energy", "definition": "The energy of the adsorbed complex less that of the reactants apart. It's negative where the gas binds, before it reacts. Only places near the reacting sites were searched.", "eV": {"r²SCAN+rVV10": -7.35, "rev-vdW-DF2": -7.55, "RPBE": -4.98}, "zero_point_term_to_add_eV": {"r²SCAN+rVV10": -0.04}}, {"quantity": "reaction energy", "definition": "The energy of the path's end less that of the reactants apart. It's negative where the step releases energy. The product is the minimum in which this path ends, and may not be the lowest.", "eV": {"r²SCAN+rVV10": -6.69, "rev-vdW-DF2": -6.91, "RPBE": -4.35}, "zero_point_term_to_add_eV": {"r²SCAN+rVV10": -0.07}}, {"quantity": "reaction energy to the lowest product found", "definition": "The same equation's energy, to the lowest product of a separate search over sites and conformers, which a learned potential proposed and DFT relaxed. No path to that product was calculated. This case's series take this value. Its route or site, before it relaxed: with the molecule's Co brought to a Ti atom bonded to nine Ti, and its C to a Ti atom bonded to nine Ti. In it C76 is bonded to O77, Ti62, Ti58 and Ti63.", "eV": {"r²SCAN+rVV10": -7.3, "rev-vdW-DF2": -7.54, "RPBE": -5.0}}], "rate_constants": {"about": "log₁₀ of rates in s⁻¹ over one saddle at one site, by harmonic transition-state theory. Each takes its method's energies, and r²SCAN+rVV10's quantum vibrations of the atoms that the zero-point terms cover, with those under 50 cm⁻¹ raised to that. The spread is that of the methods with dispersion. It isn't the whole error, since tunnelling, other paths, anharmonic motion and the other atoms' entropy are left out. None is given where a barrier is too low for the theory, or from a molecule that the method binds by under 3kT. They haven't been checked against measurements, and aren't rates of growth or etching.", "tables": [{"of": "From the adsorbed complex over the saddle. The molecule can desorb instead, so this doesn't rank gases by how readily they react.", "rates": [{"celsius": 100, "log10_per_second": {"r²SCAN+rVV10": 3.2, "rev-vdW-DF2": 3.6, "RPBE": 4.4}, "spread_in_decades": 0.4}, {"celsius": 200, "log10_per_second": {"r²SCAN+rVV10": 5.3, "rev-vdW-DF2": 5.6, "RPBE": 6.2}, "spread_in_decades": 0.3}, {"celsius": 300, "log10_per_second": {"r²SCAN+rVV10": 6.6, "rev-vdW-DF2": 6.9, "RPBE": 7.4}, "spread_in_decades": 0.3}, {"celsius": 400, "log10_per_second": {"r²SCAN+rVV10": 7.6, "rev-vdW-DF2": 7.8, "RPBE": 8.2}, "spread_in_decades": 0.2}]}, {"of": "Backwards from the path's end over the saddle.", "rates": [{"celsius": 100, "log10_per_second": {"r²SCAN+rVV10": 11.4, "rev-vdW-DF2": 11.7, "RPBE": null}, "spread_in_decades": 0.3}, {"celsius": 200, "log10_per_second": {"r²SCAN+rVV10": 11.7, "rev-vdW-DF2": 11.9, "RPBE": null}, "spread_in_decades": 0.2}, {"celsius": 300, "log10_per_second": {"r²SCAN+rVV10": 11.9, "rev-vdW-DF2": 12.1, "RPBE": null}, "spread_in_decades": 0.2}, {"celsius": 400, "log10_per_second": {"r²SCAN+rVV10": 12.0, "rev-vdW-DF2": 12.2, "RPBE": null}, "spread_in_decades": 0.2}]}]}, "notes": ["rev-vdW-DF2's values are less sure, since the program warned of the surface before the step, the saddle, the path's end and the adsorbed complex (unconfirmed state).", "In rev-vdW-DF2 the atoms' moments differ much from r²SCAN+rVV10's in the surface before the step, the saddle, the path's end and the adsorbed complex.", "In RPBE the atoms' moments differ much from r²SCAN+rVV10's in the surface before the step, the saddle, the path's end and the adsorbed complex."], "states": {"about": "All of these are r²SCAN+rVV10's, unless a key names another method. An atom's number is its place in the cell, and a bonded neighbour is any atom within about 1.3 times the sum of the covalent radii, which at a saddle can be a mere contact. Energies count from the surface before the step, with any arriving gas far away. An imaginary wavenumber is from DFT's curvature along a direction that the optimiser's model gave, so its size is a lower limit. Bader's charges are left out where their basins were doubtful, and on a slab with covalent bonds between like atoms, where their signs can mislead. Löwdin's are on another scale, and are too positive by the electrons that their orbitals miss, as their mean shows. Atoms' moments are Hirshfeld's. Where a molecule has no bound empty level, its LUMO is a state of its box. A d band's centre is taken from 10 eV below the Fermi level to 5 eV above. The dipole is the whole cell's, and is positive where its positive end is on top.", "in_order": [{"state": "the surface before the step", "is": "a minimum", "bonded_neighbours_Å": {"Ti57": "9 Ti at 2.77 to 2.93", "Ti58": "9 Ti at 2.77 to 2.93"}, "loewdin_charges_e": {"Ti57": 0.2, "Ti58": 0.2, "mean of all atoms": 0.18}, "moments_muB": {"cell": 0.58, "Ti57": -1.5, "Ti58": -1.5}, "work_function_eV": 4.06, "d_band_centres_from_the_fermi_level_eV": {"Ti57": 1.01, "Ti58": 1.0}, "cell's_moment_by_method_muB": {"r²SCAN+rVV10": 0.6, "rev-vdW-DF2": 13.9, "RPBE": 1.9}, "dipole_e_Å": 0.01}, {"state": "the arriving gas", "is": "a molecule of CoC₇H₅O₂", "lengths_Å": {"Co65–C76": 1.71}, "bonded_neighbours_Å": {"Co65": "C76 1.71, C78 1.71, C67 2.05, C70 2.06, C69 2.09, C66 2.09, C68 2.09", "C76": "O77 1.15, Co65 1.71"}, "bader_charges_e": {"Co65": 0.68, "C76": 0.97}, "loewdin_charges_e": {"Co65": 0.74, "C76": 0.18, "mean of all atoms": 0.06}, "homo_lumo_gap_eV": {"r²SCAN+rVV10": 3.02}}, {"state": "the adsorbed complex", "is": "a minimum off the path, the lowest that was found with the gas whole, which may lie at another site", "energy_eV": -7.35, "lengths_Å": {"Co65–C76": 1.94, "C78–Ti57": 2.03, "C76–Ti57": 2.03}, "bonded_neighbours_Å": {"Ti57": "C78 2.03, C76 2.03, Co65 2.65, 9 Ti at 2.86 to 3.05", "Co65": "C78 1.94, C76 1.94, C67 2.08, C70 2.08, C68 2.09, C69 2.09, C66 2.10, Ti57 2.65, Ti53 2.72, Ti56 2.72", "C76": "O77 1.40, Co65 1.94, Ti57 2.03, Ti56 2.13, Ti60 2.15", "C78": "O79 1.40, Co65 1.94, Ti57 2.03, Ti53 2.13, Ti58 2.15"}, "loewdin_charges_e": {"Ti57": 0.46, "Co65": 0.76, "C76": -0.49, "C78": -0.49, "mean of all atoms": 0.14}, "moments_muB": {"cell": 8.16, "Ti57": -0.27, "Co65": 0.1, "C76": 0.02, "C78": 0.02}, "work_function_eV": 3.64, "dipole_e_Å": 0.3, "other_bonds_since_the_reactants": "Ti53–Co65, Ti53–C78, Ti53–O79, Ti54–O79, Ti55–O77, Ti56–Co65, Ti56–C76, Ti56–O77 and 6 more formed"}, {"state": "the path's start", "is": "a minimum", "energy_eV": -7.1, "lengths_Å": {"Co65–C76": 1.96, "Co65–Ti57": 2.84, "C76–Ti58": 2.06}, "other_bonds_since_the_reactants": "Ti53–Co65, Ti53–C76, Ti54–C76, Ti54–O77, Ti57–C78, Ti57–O79, Ti58–Co65, Ti58–O77 and 5 more formed"}, {"state": "the saddle", "is": "a saddle", "energy_eV": -6.59, "lengths_Å": {"Co65–C76": 3.02, "Co65–Ti57": 2.52, "C76–Ti58": 2.09}, "imaginary_wavenumber_per_cm": 212, "bonded_neighbours_Å": {"Ti57": "C78 2.07, O79 2.25, Co65 2.52, 9 Ti at 2.65 to 3.10", "Ti58": "C78 2.04, C76 2.09, O77 2.14, 9 Ti at 2.78 to 3.29, Co65 2.94", "Co65": "C78 1.95, C69 2.03, C68 2.07, C70 2.13, C67 2.13, C66 2.15, Ti57 2.52, Ti53 2.54, Ti56 2.72, Ti58 2.94", "C76": "O77 1.37, Ti53 1.97, Ti54 2.05, Ti58 2.09"}, "loewdin_charges_e": {"Ti57": 0.26, "Ti58": 0.57, "Co65": 0.66, "C76": -0.44, "mean of all atoms": 0.14}, "moments_muB": {"cell": 6.61, "Ti57": -0.11, "Ti58": -0.17, "Co65": -0.69, "C76": -0.06}, "work_function_eV": 3.82, "dipole_e_Å": 0.19, "other_bonds_since_the_reactants": "Ti53–Co65, Ti53–C76, Ti54–C76, Ti54–O77, Ti56–Co65, Ti56–C69, Ti57–C78, Ti57–O79 and 6 more formed"}, {"state": "the path's end", "is": "a minimum", "energy_eV": -6.69, "lengths_Å": {"Co65–C76": 3.25, "Co65–Ti57": 2.43, "C76–Ti58": 2.1}, "bonded_neighbours_Å": {"Ti57": "C78 2.08, O79 2.27, Co65 2.43, 9 Ti at 2.65 to 3.12", "Ti58": "C78 2.04, C76 2.10, O77 2.15, 9 Ti at 2.75 to 3.40, Co65 2.98", "Co65": "C78 1.95, C69 2.01, C68 2.06, C70 2.10, C67 2.13, C66 2.14, Ti57 2.43, Ti53 2.57, Ti56 2.61, Ti58 2.98", "C76": "O77 1.37, Ti53 1.96, Ti54 2.03, Ti58 2.10"}, "loewdin_charges_e": {"Ti57": 0.25, "Ti58": 0.59, "Co65": 0.61, "C76": -0.45, "mean of all atoms": 0.14}, "moments_muB": {"cell": 7.46, "Ti57": -0.18, "Ti58": -0.23, "Co65": 0.2, "C76": 0.0}, "work_function_eV": 3.82, "dipole_e_Å": 0.19, "other_bonds_since_the_reactants": "Ti53–Co65, Ti53–C76, Ti54–C76, Ti54–O77, Ti56–Co65, Ti56–C69, Ti57–C78, Ti57–O79 and 7 more formed, and Ti42–Ti58 parted"}]}, "structures": {"about": "Positions in Å of the reacting groups and the atoms that hold them, with the vacuum along +z. The slab is periodic in its plane, so two bonded atoms may be printed a cell apart. The minima and saddles are r²SCAN+rVV10's.", "the path's start": "Ti53 4.35 0.98 13.05; Ti54 2.97 3.37 12.94; Ti56 5.85 -1.64 13.02; Ti57 7.32 0.79 12.80; Ti58 6.06 3.32 13.17; Ti59 4.48 5.72 13.11; Ti61 10.12 0.89 13.11; Ti62 8.84 3.39 13.05; Co65 5.85 1.56 15.10; C66 6.20 1.86 17.14; C67 4.83 1.58 16.90; C68 4.74 0.28 16.30; C69 6.06 -0.24 16.17; C70 6.96 0.75 16.66; H71 6.59 2.77 17.57; H72 4.00 2.23 17.10; H73 3.82 -0.22 16.02; H74 6.34 -1.22 15.82; H75 8.03 0.68 16.66; C76 4.45 2.64 14.26; O77 4.41 4.05 14.32; C78 7.42 2.31 14.26; O79 8.66 1.68 14.29", "the saddle": "Ti53 4.38 0.95 13.18; Ti54 2.92 3.41 12.72; Ti56 5.92 -1.53 13.18; Ti57 7.43 0.78 12.60; Ti58 6.06 3.15 13.41; Ti59 4.49 5.69 13.10; Ti61 10.29 0.87 13.03; Ti62 8.83 3.33 13.13; Co65 6.28 0.59 14.84; C66 7.05 0.43 16.84; C67 5.68 0.80 16.87; C68 4.93 -0.19 16.20; C69 5.86 -1.18 15.73; C70 7.18 -0.80 16.17; H71 7.87 1.02 17.23; H72 5.28 1.71 17.30; H73 3.86 -0.23 16.09; H74 5.58 -2.17 15.33; H75 8.08 -1.37 16.03; C76 4.17 2.65 14.15; O77 4.29 4.00 14.28; C78 7.51 2.01 14.28; O79 8.83 1.55 14.19", "the path's end": "Ti53 4.39 0.93 13.25; Ti54 2.93 3.40 12.68; Ti56 5.93 -1.55 13.16; Ti57 7.44 0.77 12.59; Ti58 6.06 3.10 13.49; Ti59 4.50 5.68 13.09; Ti61 10.34 0.86 13.01; Ti62 8.83 3.32 13.14; Co65 6.41 0.44 14.77; C66 7.02 0.39 16.82; C67 5.67 0.83 16.72; C68 4.92 -0.18 16.06; C69 5.84 -1.24 15.72; C70 7.13 -0.89 16.24; H71 7.83 0.97 17.23; H72 5.28 1.78 17.05; H73 3.86 -0.18 15.88; H74 5.55 -2.23 15.34; H75 8.02 -1.50 16.19; C76 4.12 2.65 14.15; O77 4.26 4.01 14.25; C78 7.55 1.95 14.29; O79 8.88 1.55 14.16"}, "notes_on_the_results": {"doubts": ["This slab's lowest state is magnetic in r²SCAN+rVV10, and more weakly so in RPBE, which wasn't checked against a measurement.", "The program warned of the lowest product in rev-vdW-DF2 (unconfirmed state).", "An adsorbate that quenches this slab's large moments in r²SCAN+rVV10 pays for that, so it may bind too weakly there."]}, "run_times": ["search for the step's paths with the learned potential PET-MAD and D3(BJ) (79 atoms): 3,025 s on 16 vCPUs (AMD EPYC).", "first guesses at the step's saddles with the learned potential PET-MAD and D3(BJ) (79 atoms): 237 s on 16 vCPUs (AMD EPYC).", "searches for saddles and their ends with a learned potential, and not DFT, 3 runs (79 atoms): 17 to 106 s each on one shared H100.", "turning groups about their bonds, with no energies: 3 s on 4 vCPUs (AMD EPYC).", "relaxations with a learned potential, and not DFT, 2 runs (79 atoms): 31 to 59 s each on one shared H100.", "checks of the proposed structures with the learned potential PET-MAD and D3(BJ), 2 runs (79 atoms): 29 to 126 s each on 8 vCPUs (AMD EPYC).", "r²SCAN+rVV10 relaxation in our DFT code, with the learned potential PET-MAD choosing the steps, 9 runs (64 to 79 atoms): 468 to 2,693 s each on 32 vCPUs (AMD EPYC, Intel Xeon).", "r²SCAN+rVV10 single point in our DFT code, with a search for lower electronic states, 12 runs (64 to 79 atoms): 282 to 880 s each on 32 vCPUs (AMD EPYC, Intel Xeon).", "r²SCAN+rVV10 relaxation of a molecule in our DFT code, with the learned potential PET-MAD choosing the steps, 2 runs (15 atoms): 43 to 126 s each on 8 vCPUs (AMD EPYC).", "r²SCAN+rVV10 single point of a molecule in our DFT code, with a search for lower electronic states (15 atoms): 55 s on 8 vCPUs (AMD EPYC).", "r²SCAN+rVV10 search for saddles and their ends in our DFT code, with the learned potential PET-MAD choosing the steps (79 atoms): 16,352 s on 32 vCPUs (Intel Xeon).", "search for the lowest product with the learned potential PET-MAD and D3(BJ) (79 atoms): 391 s on 16 vCPUs (AMD EPYC).", "rev-vdW-DF2 single point in our DFT code, with a search for lower electronic states, 2 runs (64 to 79 atoms): 613 to 728 s each on 32 vCPUs (AMD EPYC).", "RPBE single point in our DFT code, with a search for lower electronic states, 2 runs (64 to 79 atoms): 246 to 546 s each on 32 vCPUs (AMD EPYC, Intel Xeon).", "rev-vdW-DF2 single point of a molecule in our DFT code, with a search for lower electronic states (15 atoms): 26 s on 8 vCPUs (AMD EPYC).", "RPBE single point of a molecule in our DFT code, with a search for lower electronic states (15 atoms): 24 s on 8 vCPUs (AMD EPYC).", "rev-vdW-DF2 single points on 3 structures in our DFT code, with a search for lower electronic states (79 atoms): 2,253 s on 32 vCPUs (AMD EPYC).", "RPBE single points on 3 structures in our DFT code, with a search for lower electronic states (79 atoms): 746 s on 32 vCPUs (AMD EPYC).", "r²SCAN+rVV10 force constants by finite differences in our DFT code, 4 runs (64 to 79 atoms): 741 to 5,536 s each on 32 vCPUs (AMD EPYC, Intel Xeon).", "r²SCAN+rVV10 force constants by finite differences in our DFT code (15 atoms): 540 s on 8 vCPUs (AMD EPYC)."]}